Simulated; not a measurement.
{"formula": "Mg3Zn2In", "space_group": "P4/mmm", "property": "optical response and colour of a metal", "method": {"name": "r²SCAN", "program": "dft", "known_error": "In our tests on 21 metals, its reflectance near 633 nm missed the measured one by 4 percentage points in the median, but by 19 to 28 in copper, TiN and AuAl₂, and in an earlier test by 38 in VN."}, "notes": ["The spectrum is that of independent particles, without local fields or spin–orbit coupling. The free electrons' damping isn't calculated, but taken as 0.1 eV. The transitions between bands are smeared by 0.1 eV, and their lifetimes, which would smooth peaks and dips, are left out.", "A reflectance is a flat surface's at normal incidence, and the colour is that of its mirror reflection in daylight. They and ε are means over polarisations. The film is free-standing and has that mean ε, and the sunlight is AM1.5G. The sphere is far smaller than the wavelength, and a value for a range is a mean over photon energy. The dip is the lowest clear local minimum from 390 to 750 nm, and its place is only rough.", "The lowest plasmon is taken as the first energy at which ε₁ rises through zero with an ε₂ under 2, or under 5 if that zero is sharp. The strongest peak of energy loss can lie far higher. Over 8 eV ε₁ often grazes zero, so the plasmon can be many eV wide, and another zero could have counted. Its energy hasn't been tested against measurement."], "values": {"unscreened_plasma_energy_of_free_electrons_eV": 8.87, "least_unscreened_plasma_energy_over_polarisations_eV": 8.74, "polarisation_of_plasmon_and_onset": "none, as they are those of the mean ε", "lowest_plasmon_eV": 11.67, "interband_onset_eV": null, "reflectance_percent": {"450 nm": 80, "550 nm": 75, "633 nm": 77, "650 nm": 81}, "permittivity_at_633_nm": {"ε1": -19, "ε2": 14}, "dip_in_reflectance": {"wavelength_nm": 600, "reflectance_percent": 74}, "interband_ε2": {"0.5 eV": 84, "0.75 eV": 49, "1 eV": 43, "1.25 eV": 26, "1.5 eV": 15, "2 eV": 15, "3 eV": 7.0, "5 eV": 1.2}, "plasmonic_quality_−ε1/ε2_at_633_nm": 1.3, "colour_CIELAB": {"L*": 90, "a*": 1, "b*": -4, "C*": 4}, "sunlight_absorbed_by_an_opaque_piece_percent": 14, "daylight_through_a_10_nm_film_percent": 18, "width_of_hyperbolic_range_eV": 0.0, "absorption_of_a_small_sphere_in_water_um2_per_um3": {"400 to 700 nm": 7.6, "700 to 1350 nm": 1.1}, "mean_interband_ε2_from_800_to_2500_nm": 40}, "structure": {"cell": {"a": 3.231, "c": 11.045}, "sites": [["Mg", "1a", 0, 0, 0], ["Mg", "2g", 0, 0, 0.3016], ["Zn", "2h", 0.5, 0.5, 0.1491], ["In", "1d", 0.5, 0.5, 0.5]], "relaxed_in": "r²SCAN", "starting_structure": "a calculated one from the Alexandria database"}, "ground_state": {"method": "r²SCAN", "program": "dft", "energy_above_hull_meV_per_atom": 64, "magnetic_order": "none"}, "notes_on_the_results": {"notes": ["The free electrons' plasma energy is 8.87 eV (8.9 across c and 8.7 along c). With the transitions between bands, the lowest plasmon lies at 11.67 eV, where the mean ε₁ rises through zero and ε₂, with the free electrons' part, is 0.26.", "Up to 8 eV, the mean ε₂ of the transitions between bands has a local peak of 18 at 2.2 eV. It is already over 1 at 0.3 eV, the lowest energy that is looked at, so no onset is given. A clear window, in which it stays under 1 just above the plasmon, is looked for only where the plasmon lies under 5 eV.", "At 633 nm, depending on the polarisation, it reflects 80% across c and 71% along c, a contrast of 9 points.", "The absorption of a small sphere of it in water has no strong, clear peak between 0.5 and 5 eV, but rises to 105 μm² per μm³ by 5 eV. The sphere's plasmon needs ε₁ near −3.5 and a small ε₂."]}, "run_times": {"this_property": ["r²SCAN single point with independent-particle optics (6 atoms, 512 k-points, 128-point k-mesh for the optics, 70 bands, k·p interpolation between the k-points): 56 s on 4 vCPUs (AMD EPYC)."]}}